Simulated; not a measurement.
{"formula": "MgZrAu", "space_group": "P-62m", "property": "Mössbauer parameters", "of": {"nucleus": "197Au"}, "method": {"name": "r²SCAN", "program": "dft", "known_error": "Those of linear gold(I) were 11 to 38% too small, and those of square-planar gold(III) up to 1.9 mm/s off, most of all where the measured one is near zero."}, "notes": ["Spin–orbit coupling is left out, which can move the gradients at and beside Au. In our tests it moved some heavy elements' by next to nothing, and Bi's in Bi₂Se₃ by over half.", "The line was fitted to shifts from −1.47 to +2.45 mm/s, so one outside that range may be further off."], "caution": "The crystal's structure or ground state is in some doubt; see the notes after the results.", "values": {"sites": {"Au1": {"isomer_shift_mm_per_s": null, "quadrupole_splitting_mm_per_s": -1.06, "Vzz_1e21_V_per_m2": -9.95, "asymmetry": 0, "Vzz_axis": "along c"}, "Au2": {"isomer_shift_mm_per_s": null, "quadrupole_splitting_mm_per_s": -2.0, "Vzz_1e21_V_per_m2": -18.9, "asymmetry": 0, "Vzz_axis": "along c"}}}, "structure": {"cell": {"a": 6.947, "c": 4.272}, "sites": [["Mg", "3f", 0.247, 0, 0], ["Zr", "3g", 0.5828, 0, 0.5], ["Au", "1b", 0, 0, 0.5], ["Au", "2c", "1/3", "2/3", 0]], "relaxed_in": "r²SCAN", "starting_structure": "a calculated one from the Open Quantum Materials Database"}, "ground_state": {"method": "r²SCAN", "program": "dft", "energy_above_hull_meV_per_atom": 34, "magnetic_order": "none"}, "notes_on_the_results": {"notes": ["The parameters are for atoms at rest. Velocities are for the γ ray of 77.3 keV. The splitting has the sign of eQVzz, for the ground level's tabulated quadrupole moment Q of +547 mb (Stone, IAEA, INDC(NDS)-0833, 2021). A site's number counts its element's sites in the structure's order.", "At Au1 the isomer shift comes out as +6.26 mm/s.", "At Au2 the isomer shift comes out as +6.15 mm/s.", "By Löwdin's projections in the DFT code, Au1's d orbitals hold 9.65 electrons, and dxy + dx²−y² − (dxz + dyz)/2 − dz² is −0.08, with z along the axis of Vzz; Au2's d orbitals hold 9.58 electrons, and dxy + dx²−y² − (dxz + dyz)/2 − dz² is +0.05, with z along the axis of Vzz. These counts move charge from anions to cations, so they compare only between sites with like neighbours, and to about 0.03 electron. A positive imbalance makes Vzz more positive, but uneven p orbitals, which aren't counted, often outweigh it.", "The isomer shift is against a source in Pt, from the density at the nucleus by a straight line that is fitted to the measured shifts of 12 sites. It misses those by nearly a fifth of their range, so the shift isn't given as a value.", "The remaining notes are on the crystal's structure and ground state.", "The crystal's relaxation moved far from the starting structure.", "The crystal lies 34 meV per atom above another structure of this formula, one built by analogy with a form of ScMgAu, in space group P6_3/mmc."]}, "run_times": {"this_property": ["r²SCAN single point with electric field gradients (9 atoms, 2,736 k-points): 56 s on 4 vCPUs (Intel Xeon).", "r²SCAN single point with electric field gradients on a coarser k-mesh as a check (9 atoms, 1,215 k-points): 27 s on 4 vCPUs (Intel Xeon).", "r²SCAN single point (9 atoms, 588 k-points): 30 s on 4 vCPUs (AMD EPYC).", "Together these used 7.5 vCPU-minutes."]}}